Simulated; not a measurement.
{"formula": "W", "space_group": "Im-3m", "property": "the elastic constants, and the bulk, shear and Young's moduli", "method": {"name": "small strains, starting from the crystal as relaxed in r²SCAN+D4", "program": "our DFT code", "run_in": "r²SCAN+D4", "as_run": ["Our DFT code strained the relaxed crystal, in r²SCAN+D4."], "in_general": "The cell is strained slightly along each independent direction, its atoms are relaxed, and the elastic constants are read from the stresses, in the ground state's own method and magnetic order. The moduli are Hill's means for a dense polycrystal at 0 K. They say how a perfect crystal gives at first, and nothing of when it yields or breaks. Our DFT code, VASP or ABINIT gives the forces and stresses, and our own scripts fit the constants to them. Outside our DFT code they also relax the atoms, and they correct VASP's stress for its cutoff."}, "notes": ["Our DFT code strained the relaxed crystal, in r²SCAN+D4."], "values": {"bulk_modulus_in_GPa": 326, "shear_modulus_in_GPa": 165, "Young's_modulus_in_GPa": 424}, "structure": {"cell": {"a": 3.163}, "sites": [["W", "2a", 0, 0, 0]], "relaxed_in": "r²SCAN+D4", "starting_structure": "a measured one from the Crystallography Open Database"}, "notes_on_the_results": {"notes": ["Elastic constants in GPa (atoms relaxed under strains of about 2%): C₁₁ = 565, C₁₂ = 207, C₄₄ = 156.", "A polycrystal, by Hill's mean: bulk modulus 326 GPa, shear modulus 165 GPa, Young's modulus 424 GPa, Poisson's ratio 0.28.", "A scan of these strained cells with the program dftd4 found no sharp step in D4."]}, "run_times": {"this_calculation": ["Our DFT code, r²SCAN+D4 relaxation in a fixed cell for the elastic constants, 2 runs (1 atom, 30×30×30 k-mesh, 1 step): 6 to 11 s each on 16 vCPUs (AMD EPYC).", "Our DFT code, r²SCAN+D4 relaxation in a fixed cell for the elastic constants (1 atom, 30×30×30 k-mesh, 1 step): 4 s on 4 vCPUs (AMD EPYC).", "dftd4, D4 dispersion coefficients under strain (1 atom): 1 s on 4 vCPUs (AMD EPYC).", "Together these used 4.9 vCPU-minutes."]}}